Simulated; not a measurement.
{"formula": "LaGeS3", "space_group": "P2_1/c", "property": "lattice thermal conductivity", "of": {"temperature_K": 300}, "method": {"name": "the phonons' Boltzmann equation with three-phonon, four-phonon and isotope scattering, and wave-like tunnelling between branches, on forces from r²SCAN", "program": "The DFT code, phono3py 4.13 and FourPhonon 1.3, with our own scripts for the force constants", "known_error": "In our test of r²SCAN near 300 K on 44 crystals that are bonded in three dimensions, it lay typically 13% above single crystals' measured values and 50% above polycrystals', and one in ten was off by a factor of 2."}, "notes": ["The crystal is taken as perfectly ordered, and any mixing of its elements on one kind of site, as in a solid solution, would usually lower the conductivity, and greatly if their masses differ widely.", "The conductivity is a mean over directions, for the perfect lattice as it is at 0 K, whether or not that survives to this temperature.", "The force constants were fitted to the forces in 70 randomly displaced supercells, with Born charges found by perturbation theory with r²SCAN.", "The strongest bonds set the cubic forces' share, which says little of a loosely held atom.", "The carriers' medians are weighted by the heat that each mode carries, and that of the free path needn't be the product of the other two. These medians follow whichever modes still carry the heat, so more scattering can raise them.", "Branches are counted from the lowest at each wavevector.", "The phonons' mesh has 315 wavevectors, and a listed mode's share of the heat is that of all its equivalent wavevectors together. The modes nearest Γ also stand for the longer waves that the mesh misses, so their shares, and those of the lowest frequencies, depend on the mesh.", "Tunnelling between branches is in the conductivity, and is left out of the shares of the heat and of the medians.", "An element's sites are numbered in the order in which the structure lists them.", "Wavevectors q are in the reciprocal axes of the conventional cell.", "The remaining notes are on the crystal's structure and ground state.", "The gap in r²SCAN is typically 20 to 30% too narrow, by our tests."], "structure": {"cell": {"a": 6.782, "b": 7.669, "c": 11.247, "beta": 124.44}, "sites": [["La", "4e", 0.2139, 0.1254, 0.2528], ["Ge", "4e", 0.1502, 0.604, 0.0711], ["S", "4e", 0.0697, 0.1801, 0.9298], ["S", "4e", 0.2921, 0.6878, 0.9452], ["S", "4e", 0.4193, 0.0198, 0.777]], "relaxed_in": "r²SCAN", "starting_structure": "a calculated one from the Alexandria database"}, "values": {"conductivity_W_per_m_K": 1.4, "conductivity_by_axis_W_per_m_K": {"a": 1.3, "b": 1.6, "c": 1.3}, "principal_conductivities_W_per_m_K": [1.2, 1.3, 1.6], "isotopically_pure_conductivity_W_per_m_K": 1.4, "conductivity_in_100_nm_grains_W_per_m_K": 1.0, "conductivity_by_axis_within_one_100_nm_grain_W_per_m_K": {"a": 0.96, "b": 1.1, "c": 0.98}, "frequency_below_which_heat_is_carried_in_100_nm_grains_cm-1": {"50%": 40, "90%": 96}, "percent_of_heat_by_the_lowest_three_branches_in_100_nm_grains": 72, "lattice_thermal_diffusivity_mm2_per_s": 0.89, "isochoric_heat_capacity_MJ_per_m3_K": 1.56, "heat_carriers": {"median_free_path_nm": 28, "median_speed_km_per_s": 2.3, "median_lifetime_ps": 10, "percent_of_heat_capacity_that_carries_half_the_heat": 0.48}, "frequency_below_which_heat_is_carried_cm-1": {"50%": 34, "90%": 82}, "percent_of_heat_by_frequency_cm-1": {"0 to 20": 20, "20 to 40": 41, "40 to 60": 22, "60 to 80": 7, "80 to 100": 4, "100 to 120": 1, "120 to 140": 1, "over 140": 4}, "percent_of_heat_by_branch": {"1": 26, "2": 26, "3": 28, "4": 4, "5": 2, "6": 1, "7 to 60": 13}, "modes_that_carry_the_most_heat": [{"branch": 3, "at": "q = (0, 1/7, 0)", "equivalent_wavevectors": 2, "frequency_cm-1": 27, "speed_km_per_s": 4.2, "lifetime_ps": 46, "percent_of_heat": 6.5}, {"branch": 3, "at": "q = (1/9, 1/7, −1/5)", "equivalent_wavevectors": 4, "frequency_cm-1": 39, "speed_km_per_s": 4.1, "lifetime_ps": 14, "percent_of_heat": 3.2}, {"branch": 3, "at": "q = (1/9, 0, −1/5)", "equivalent_wavevectors": 2, "frequency_cm-1": 26, "speed_km_per_s": 3.9, "lifetime_ps": 25, "percent_of_heat": 2.9}, {"branch": 1, "at": "q = (0, 1/7, 0)", "equivalent_wavevectors": 2, "frequency_cm-1": 16, "speed_km_per_s": 2.5, "lifetime_ps": 51, "percent_of_heat": 2.5}, {"branch": 3, "at": "q = (1/9, 1/7, 0)", "equivalent_wavevectors": 4, "frequency_cm-1": 40, "speed_km_per_s": 4.1, "lifetime_ps": 10, "percent_of_heat": 2.4}, {"branch": 2, "at": "q = (1/9, 0, −1/5)", "equivalent_wavevectors": 2, "frequency_cm-1": 17, "speed_km_per_s": 2.5, "lifetime_ps": 44, "percent_of_heat": 2.2}, {"branch": 2, "at": "q = (0, 1/7, 0)", "equivalent_wavevectors": 2, "frequency_cm-1": 16, "speed_km_per_s": 2.6, "lifetime_ps": 40, "percent_of_heat": 2.2}, {"branch": 3, "at": "q = (0, 1/7, 1/5)", "equivalent_wavevectors": 4, "frequency_cm-1": 42, "speed_km_per_s": 4.1, "lifetime_ps": 9.4, "percent_of_heat": 2.1}], "heat_capacity_weighted_anharmonic_linewidth_percent_of_frequency": 2.6, "cubic_forces_at_classical_thermal_displacements_percent_of_harmonic": 18, "four_phonon_percent_of_heat_carrying_phonons_scattering": 6, "tunnelling_percent_of_conductivity": 11}, "ground_state": {"method": "r²SCAN", "program": "dft", "energy_above_hull_meV_per_atom": 21, "magnetic_order": "none"}, "notes_on_the_results": {"notes": ["The direction of the lowest principal value lies 19° from the normal to b and c.", "The conductivity would be 6% higher without four-phonon scattering, and unchanged in the relaxation-time approximation.", "Our own correction for the longest sound waves, which phono3py's mesh samples poorly, gives 16% of the conductivity.", "The grains' walls are taken to scatter every phonon. The conductivity in grains includes 0.16 W/(m K) of tunnelling, which was calculated again with the walls' scattering added to the modes' widths. The values by axis within one grain include tunnelling.", "Tunnelling isn't calculated again for the mean values without four-phonon scattering and with one isotope of each element, but is held at 0.16 W/(m K).", "By the fitted force constants, the lowest optical mode at Γ is 64 cm⁻¹, moving the atoms mostly along a, with 72% of its kinetic energy on La, 18% on S and 10% on Ge; and the lowest mode of the waves that double the cell, at q = (1/2, 0, 0), is 39 cm⁻¹, with 63% of its kinetic energy on La, 20% on Ge and 18% on S (11% on S3). Under 40 cm⁻¹ the fit can be off by tens of cm⁻¹, and can hide a weak instability. A mode can be low because its atoms are heavy, so these shares needn't show which atom is held most loosely.", "A separate calculation of its harmonic spectrum, by frozen waves, found no imaginary mode at its own wavevectors."]}, "run_times": {"this_property": ["Drawing of randomly displaced supercells: 2 s on 4 vCPUs (AMD EPYC).", "r²SCAN single point, 74 runs: from 9 s (60 atoms, 6 k-points) to 55 s (100 atoms, 9 k-points) on 16 vCPUs, summing to 28 min.", "r²SCAN DFPT permittivity and Born charges with their ground state (20 atoms, 36 k-points, further k-points of its own for the field's response): 23 s on 16 vCPUs (AMD EPYC).", "phono3py and FourPhonon, phonon Boltzmann transport with three-phonon scattering and randomly sampled four-phonon processes, after a fit of force constants to given forces (20 atoms, 315 three-phonon q-points): 5.6 min on 16 vCPUs (AMD EPYC).", "Together these used 9.0 vCPU-hours."]}}